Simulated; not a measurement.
{"material": "amorphous SiO₂/largely crystalline HfO₂ with an oxide layer of 75% Zr and 25% Mg", "family": "dipole layers between amorphous silica and largely crystalline hafnia", "design": {"dopant": "Mg", "codopant": "Zr", "share": 75}, "added_cations_1e14_per_cm2": {"Mg": 1.81, "Zr": 5.44}, "method": "Learned potentials made this structure. NEP89 quenched the two films, and PET-MAD relaxed them, and then, with every mass set to 25 u, melted the middle of the stack at 5000 K, held it at 3200 K for 4.5 ps, cooled it to 1400 K in 9 ps and then to 100 K, and relaxed it. r²SCAN at 500 eV (PAW, Γ point, dipole correction) then relaxed it for up to 12 steps, towards 0.12 eV/Å. Atoms tagged 0 stayed where the potentials put them, and those tagged 2 moved as one body. The undoped stacks' and crystalline oxides' values were calculated beforehand in the DFT code, with the same PAW files. A threshold shift is the vacuum step of a blank, which is the same stack with a layer of HfO₂, less this stack's.", "check_against_measurements": "This method missed its check: for six elements, differences between mean shifts were 0.32 V off, where 0.25 was allowed and predicting no change gives 0.44. That supports a large change's direction, and not its size. The other quantities are unchecked. No measured shift was compared for Zr.", "limits": "There is no silicon channel, gate metal or fixed charge, and the layer was put at the interface by hand. The potentials have no explicit long-range electrostatics. PET-MAD's energies favour large dipoles more than r²SCAN's do, so it probably exaggerates differences between layers. The slab's free faces can set its gap. The melt's height is fixed by an assumed volume for each oxide, which the added thickness mostly repeats.", "note": "This is one small glass. Its step scatters from glass to glass by 0.6 to 1.2 V, depending on the layer, so only the mean of many is a prediction. A state's shares are as the DFT code divides it among the atoms, and another division would give other shares.", "zero_of_the_shifts": "The blank only adds HfO₂ to HfO₂, which should shift nothing, yet its vacuum step lies 0.26 ± 0.05 V from that of the stack with no layer, for an unknown cause. So the zero of these shifts is unsure by about that much, and those from the blank were mostly more negative than the measured ones. This layer's mean shift is negative from the blank and positive from the stack with no layer, so the calculation doesn't show which way it moves a threshold.", "threshold_shift_of_all_cells_V": {"mean": -0.092, "standard_error": 0.061, "cells": 128, "mean_from_the_stack_with_no_layer": 0.173}, "r2SCAN": {"vacuum_step_hafnia_less_silica_eV": -1.281, "slab_gap_eV": 4.42, "highest_filled_state_shares": {"O": 0.95, "Si": 0.01, "Hf": 0.03, "Zr": 0.01, "Mg": 0.0}, "lowest_empty_state_shares": {"O": 0.37, "Si": 0.0, "Hf": 0.51, "Zr": 0.12, "Mg": 0.0}, "threshold_shift_V": -0.29, "largest_force_left_eV_per_angstrom": 0.436, "dopants": {"Mg": {"effective_coordination_number": 3.83, "oxygen_bond_angstrom": 2.032, "share_of_its_oxygens_on_Si": 0.25, "share_of_its_oxygens_on_Hf": 0.88}, "Zr": {"effective_coordination_number": 4.95, "oxygen_bond_angstrom": 2.078, "share_of_its_oxygens_on_Si": 0.19, "share_of_its_oxygens_on_Hf": 0.78}}, "Si_O_Si_bridges": 44, "oxygens_on_one_Si": 8, "O_O_bonds": 0}, "structure_from_the_learned_potentials": {"cell_angstrom": [10.5, 10.5, 29.0], "elements": "O Si Si O O Si Si O O Si O O O O O O Si Si O O O O O Si O O O O O Si O O Si Si Si O O O O O Si O Si O O Si O Si O O O O O O Si Si Si O Si O Si O O O O O Si Si Si O O O O O O O Hf O O Hf Hf O Hf O Hf O O Hf O O O Hf O O Hf O Hf O O Hf O O O O Hf O O O Hf Hf O O O Hf O Hf O Hf O O O Hf O Hf O Hf O O O Hf O O Hf O O Hf O Hf O O O Hf O O Zr Zr O Mg Zr Zr O O O O Zr O O O O O O O Mg O Zr O", "tags": "0111011010010010000011001111000001011000110100110100011000110100110110001221211212112121121222211112112222122112222121112112211212111221221121221111111111111111111111", "positions_angstrom": [[3.617, 1.126, 7.473], [10.328, 2.957, 10.912], [8.081, 1.408, 11.944], [8.078, 0.83, 10.413], [2.63, 7.328, 5.646], [6.99, 5.763, 12.033], [3.171, 1.615, 11.593], [6.095, 4.151, 5.883], [7.509, 6.064, 13.554], [1.507, 3.139, 6.269], [9.418, 0.23, 6.1], [1.857, 8.112, 10.105], [2.141, 4.634, 6.03], [0.182, 6.115, 6.092], [6.102, 2.911, 10.233], [10.441, 2.784, 5.936], [6.279, 2.517, 6.073], [1.749, 6.162, 6.422], [7.219, 9.412, 6.951], [8.988, 1.961, 8.023], [4.223, 0.422, 11.712], [1.037, 3.579, 11.767], [2.459, 2.173, 5.372], [8.832, 9.543, 7.052], [6.125, 4.437, 12.377], [4.312, 8.546, 10.952], [0.166, 6.412, 11.088], [2.391, 6.493, 12.406], [9.32, 8.074, 6.656], [2.61, 7.685, 8.741], [4.846, 8.746, 6.413], [6.202, 2.205, 7.672], [6.778, 5.261, 6.873], [7.15, 10.015, 13.7], [9.443, 6.507, 7.028], [10.5, 1.558, 10.073], [6.61, 1.897, 12.451], [1.699, 2.822, 7.864], [9.465, 6.393, 8.659], [7.808, 2.2, 5.621], [1.373, 7.446, 11.497], [5.954, 6.638, 11.109], [3.26, 8.761, 6.189], [9.926, 4.128, 9.858], [5.09, 1.649, 5.356], [9.194, 1.832, 6.398], [2.786, 1.731, 10.013], [4.671, 9.476, 12.207], [9.324, 9.931, 8.551], [8.24, 5.669, 11.021], [3.969, 6.852, 9.055], [2.619, 8.9, 7.667], [6.53, 4.688, 8.373], [1.019, 8.542, 12.624], [5.677, 3.03, 11.779], [3.077, 2.262, 8.5], [6.088, 8.315, 7.319], [6.265, 6.781, 6.829], [9.573, 5.682, 10.112], [9.123, 2.648, 11.985], [3.602, 1.123, 5.842], [4.078, 2.931, 12.003], [8.343, 5.433, 6.529], [1.749, 6.509, 8.029], [8.44, 0.293, 13.083], [5.848, 10.419, 17.255], [5.746, 3.326, 8.75], [9.231, 0.913, 9.255], [5.122, 7.515, 10.042], [5.972, 8.356, 8.952], [3.092, 10.142, 5.339], [4.138, 3.494, 8.6], [1.328, 9.643, 20.046], [0.249, 7.928, 21.637], [0.297, 9.679, 23.592], [10.101, 6.154, 18.323], [1.663, 9.677, 22.117], [1.954, 5.028, 17.529], [1.711, 0.586, 17.725], [6.912, 2.67, 22.136], [6.975, 5.1, 15.517], [5.501, 0.925, 21.647], [0.756, 0.959, 19.457], [7.431, 1.754, 17.656], [9.504, 4.421, 23.228], [10.495, 5.711, 14.212], [8.356, 9.675, 23.658], [7.727, 4.067, 19.398], [1.504, 6.224, 20.031], [8.023, 4.42, 21.849], [2.145, 3.628, 14.576], [6.912, 6.171, 22.135], [3.099, 9.675, 23.652], [8.358, 6.174, 23.657], [1.663, 2.676, 22.115], [6.873, 10.01, 19.911], [0.428, 7.889, 19.415], [10.188, 4.165, 16.458], [4.307, 6.578, 18.414], [6.915, 9.672, 22.131], [1.116, 8.364, 17.646], [6.277, 0.274, 14.854], [5.542, 2.67, 23.608], [5.496, 4.42, 21.649], [1.662, 6.177, 22.117], [2.778, 7.927, 21.833], [6.843, 8.236, 17.632], [8.026, 7.922, 21.844], [9.502, 7.923, 23.227], [0.84, 4.547, 19.126], [8.775, 9.846, 16.35], [5.498, 7.916, 21.649], [8.357, 2.67, 23.661], [9.504, 0.924, 23.226], [5.543, 6.169, 23.608], [0.249, 9.82, 16.458], [0.246, 4.426, 21.636], [5.46, 0.884, 19.559], [4.092, 9.898, 19.259], [9.06, 8.49, 18.954], [0.299, 2.676, 23.593], [5.82, 1.968, 16.288], [8.539, 6.414, 16.099], [4.245, 4.424, 23.23], [5.541, 9.673, 23.599], [0.455, 6.055, 16.24], [7.477, 6.019, 19.918], [2.78, 0.925, 21.831], [1.574, 2.755, 19.887], [4.245, 7.923, 23.23], [9.686, 0.703, 18.337], [4.602, 1.87, 18.047], [7.88, 10.122, 18.084], [2.776, 4.429, 21.834], [0.298, 6.174, 23.594], [5.923, 8.718, 15.914], [0.251, 0.93, 21.636], [4.246, 0.923, 23.228], [7.451, 8.6, 14.436], [6.644, 2.59, 20.069], [8.029, 0.923, 21.841], [8.112, 6.803, 18.118], [3.1, 2.676, 23.644], [3.1, 6.178, 23.649], [1.457, 4.861, 13.227], [9.216, 2.527, 16.67], [5.198, 4.059, 16.169], [4.539, 7.997, 19.75], [2.022, 1.653, 14.728], [3.573, 10.469, 17.271], [3.96, 8.906, 13.535], [0.113, 1.432, 15.662], [2.089, 1.346, 12.766], [9.551, 3.44, 18.968], [2.193, 8.251, 14.285], [7.339, 4.841, 17.627], [0.154, 8.054, 15.296], [3.965, 8.773, 16.283], [1.857, 10.042, 15.193], [3.83, 1.359, 15.664], [6.267, 9.573, 12.405], [5.593, 6.619, 15.758], [8.976, 7.294, 14.344], [2.399, 6.474, 15.4], [3.91, 5.717, 16.791], [7.575, 3.086, 15.459]]}, "structure_after_r2SCAN": {"cell_angstrom": [10.5, 10.5, 29.0], "elements": "O Si Si O O Si Si O O Si O O O O O O Si Si O O O O O Si O O O O O Si O O Si Si Si O O O O O Si O Si O O Si O Si O O O O O O Si Si Si O Si O Si O O O O O Si Si Si O O O O O O O Hf O O Hf Hf O Hf O Hf O O Hf O O O Hf O O Hf O Hf O O Hf O O O O Hf O O O Hf Hf O O O Hf O Hf O Hf O O O Hf O Hf O Hf O O O Hf O O Hf O O Hf O Hf O O O Hf O O Zr Zr O Mg Zr Zr O O O O Zr O O O O O O O Mg O Zr O", "tags": "0111011010010010000011001111000001011000110100110100011000110100110110001221211212112121121222211112112222122112222121112112211212111221221121221111111111111111111111", "positions_angstrom": [[3.617, 1.126, 7.473], [10.443, 2.943, 10.827], [8.171, 1.469, 11.9], [8.111, 0.898, 10.378], [2.63, 7.328, 5.646], [6.989, 5.722, 11.92], [3.205, 1.551, 11.567], [6.095, 4.151, 5.883], [7.575, 6.054, 13.383], [1.507, 3.139, 6.269], [9.418, 0.23, 6.1], [1.826, 8.153, 10.065], [2.141, 4.634, 6.03], [0.182, 6.115, 6.092], [6.106, 2.933, 10.234], [10.441, 2.784, 5.936], [6.279, 2.517, 6.073], [1.749, 6.162, 6.422], [7.219, 9.412, 6.951], [8.988, 1.961, 8.023], [4.27, 0.387, 11.817], [1.218, 3.553, 11.584], [2.459, 2.173, 5.372], [8.832, 9.543, 7.052], [6.073, 4.452, 12.391], [4.308, 8.543, 10.942], [0.139, 6.429, 11.064], [2.499, 6.516, 12.214], [9.32, 8.074, 6.656], [2.61, 7.685, 8.741], [4.846, 8.746, 6.413], [6.202, 2.205, 7.672], [6.778, 5.261, 6.873], [7.265, 9.963, 13.512], [9.443, 6.507, 7.028], [10.57, 1.527, 10.013], [6.709, 1.953, 12.425], [1.699, 2.822, 7.864], [9.465, 6.393, 8.659], [7.808, 2.2, 5.621], [1.375, 7.45, 11.444], [5.948, 6.605, 11.042], [3.26, 8.761, 6.189], [10.016, 4.116, 9.789], [5.09, 1.649, 5.356], [9.194, 1.832, 6.398], [2.87, 1.653, 9.986], [4.821, 9.439, 12.167], [9.324, 9.931, 8.551], [8.209, 5.544, 10.893], [3.969, 6.852, 9.055], [2.619, 8.9, 7.667], [6.53, 4.688, 8.373], [1.06, 8.502, 12.621], [5.693, 3.02, 11.779], [3.077, 2.262, 8.5], [6.088, 8.315, 7.319], [6.265, 6.781, 6.829], [9.593, 5.645, 10.077], [9.254, 2.677, 11.936], [3.602, 1.123, 5.842], [4.101, 2.869, 12.02], [8.343, 5.433, 6.529], [1.749, 6.509, 8.029], [8.545, 0.31, 12.979], [5.614, 10.255, 16.884], [5.746, 3.326, 8.75], [9.264, 0.915, 9.234], [5.113, 7.516, 10.022], [5.972, 8.356, 8.952], [3.092, 10.142, 5.339], [4.138, 3.494, 8.6], [1.248, 9.901, 19.679], [0.302, 8.121, 21.231], [0.351, 9.872, 23.186], [10.222, 6.3, 17.902], [1.717, 9.87, 21.711], [1.92, 4.966, 17.244], [1.636, 0.868, 17.331], [6.966, 2.863, 21.73], [6.914, 5.022, 15.213], [5.555, 1.118, 21.241], [0.659, 1.194, 19.048], [7.154, 1.618, 17.351], [9.558, 4.614, 22.822], [10.546, 5.584, 13.871], [8.41, 9.868, 23.252], [7.672, 4.293, 19.108], [1.581, 6.428, 19.639], [8.077, 4.613, 21.443], [2.134, 3.605, 14.482], [6.966, 6.364, 21.729], [3.153, 9.868, 23.246], [8.412, 6.368, 23.251], [1.717, 2.869, 21.709], [6.931, 10.074, 19.501], [0.568, 8.087, 18.991], [10.068, 3.886, 16.251], [4.371, 6.521, 18.152], [6.969, 9.865, 21.725], [1.545, 8.776, 17.453], [6.225, 0.191, 14.535], [5.596, 2.864, 23.202], [5.55, 4.613, 21.243], [1.716, 6.37, 21.711], [2.832, 8.121, 21.427], [6.969, 8.233, 17.007], [8.08, 8.115, 21.438], [9.556, 8.116, 22.821], [0.81, 4.68, 18.918], [8.734, 10.32, 15.854], [5.552, 8.109, 21.243], [8.41, 2.863, 23.255], [9.558, 1.117, 22.82], [5.597, 6.362, 23.202], [0.191, 9.833, 16.174], [0.3, 4.619, 21.23], [5.532, 1.018, 19.128], [4.095, 9.923, 19.009], [9.28, 8.675, 18.157], [0.353, 2.87, 23.187], [5.592, 1.898, 15.96], [8.642, 6.212, 15.744], [4.299, 4.618, 22.824], [5.595, 9.866, 23.192], [0.398, 5.705, 15.9], [7.536, 6.283, 19.509], [2.834, 1.118, 21.425], [1.599, 2.911, 19.538], [4.299, 8.117, 22.824], [9.547, 0.91, 17.982], [4.448, 1.839, 17.717], [7.745, 10.085, 17.593], [2.83, 4.622, 21.428], [0.352, 6.368, 23.188], [5.657, 8.673, 15.435], [0.305, 1.123, 21.23], [4.3, 1.116, 22.822], [7.524, 8.545, 14.232], [6.628, 2.747, 19.669], [8.083, 1.116, 21.435], [8.218, 6.858, 17.641], [3.154, 2.869, 23.238], [3.153, 6.371, 23.243], [1.644, 4.84, 13.04], [9.025, 2.234, 16.206], [5.108, 4.001, 15.886], [4.58, 8.027, 19.416], [1.977, 1.62, 14.575], [3.361, 10.262, 17.116], [4.287, 8.776, 13.562], [0.066, 1.348, 15.236], [2.022, 1.293, 12.619], [9.498, 3.698, 18.909], [2.31, 8.18, 14.246], [7.268, 4.936, 17.296], [0.178, 7.946, 15.275], [3.742, 8.532, 16.038], [1.823, 9.988, 14.992], [3.768, 1.158, 15.375], [6.432, 9.544, 12.156], [5.522, 6.531, 15.4], [9.053, 7.247, 14.106], [2.376, 6.299, 15.07], [3.891, 5.662, 16.535], [7.419, 2.993, 15.138]]}, "run_times": ["melt and quench of 2 cells with the learned potential PET-MAD, 64 runs (166 atoms): 2,265 to 5,915 s each on 4 vCPUs (AMD EPYC, Intel Xeon).", "r²SCAN relaxation, 128 runs (166 atoms): 116 to 1,186 s each on 16 vCPUs (AMD EPYC, Intel Xeon).", "HSE06 single point, 4 runs (166 atoms): 663 to 795 s each on 16 vCPUs (AMD EPYC, Intel Xeon)."]}